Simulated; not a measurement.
{"formula": "YPS4", "space_group": "I4_1/acd", "property": "point defect", "of": {"defect": "S vacancy", "site": ["S", "32g", 0.0882, 0.1133, 0.0034]}, "method": {"name": "HSE06 supercell at one k-point, with the atoms held where r²SCAN left them after a search in PBEsol, and corrected for its size", "program": "VASP 6.6.1, with our DFT code for the band gap and the permittivities, and pydefect 0.10.1 for the correction", "known_error": "Seven anion vacancies' levels were 0.5 eV from measured ones on average."}, "notes": ["The remaining notes are on the crystal's structure and ground state.", "The gap in r²SCAN is typically 20 to 30% too narrow, by our tests."], "caution": "Some of these results are doubtful; see the notes after them.", "structure": {"origin_choice": 2, "cell": {"a": 10.74, "c": 19.095}, "sites": [["Y", "8a", 0, 0.25, 0.375], ["Y", "8b", 0, 0.25, 0.125], ["P", "16e", 0.0377, 0, 0.25], ["S", "32g", 0.0661, 0.0043, 0.8391], ["S", "32g", 0.0882, 0.1133, 0.0034]], "relaxed_in": "r²SCAN", "starting_structure": "a measured one from the Crystallography Open Database"}, "values": {"host_band_gap_eV": 3.21, "stable_charges": [2, 1, 0], "further_charges_may_be_stable": true, "transition_levels": [{"charges": "+2/+1", "above_valence_band_eV": 0.75, "below_conduction_band_eV": 2.46}, {"charges": "+1/0", "above_valence_band_eV": 1.02, "below_conduction_band_eV": 2.18}]}, "ground_state": {"method": "r²SCAN", "program": "our DFT code", "energy_above_hull_meV_per_atom": 0, "magnetic_order": "none"}, "notes_on_the_results": {"notes": ["Charges from +2 to 0 were calculated, in a supercell of 48 atoms whose images lie 10.7 Å apart. There, at one mean-value k-point, away from Γ, VASP relaxed six defect structures with PBEsol, and then, with r²SCAN, the best at each charge that the defect held. A relaxation stops, often at its first step in the second functional, once it is predicted to gain under 4 meV more in the first or 8 meV in the second, and that gain is counted. One that runs out of steps may have up to 50 meV left. The size correction (after Kumagai and Oba) uses a static permittivity of 10.3 to 11.8 by axis. Of two sites it is on the one that is lowest at a charge of +2, by 0.42 eV in PBEsol. Its other charges were started only there, and on another site its levels may differ.", "VASP then ran HSE06 on three of the defect's structures and on the perfect cell, with the atoms held. Those are the states that were stable in r²SCAN or might become so, and the hybrid hasn't tested any other charge. The valence-band top is the perfect cell's highest level, moved by r²SCAN's step from its k-point to the true top, and the gap of 3.2 eV is HSE06's by our DFT code.", "As the Fermi level rises through the gap, the defect's charge seems to go from +2 to +1, then 0. (+2/+1) lies 0.75 eV above the valence-band top and 2.46 eV below the conduction-band bottom. (+1/0) lies 1.02 eV above the valence-band top and 2.18 eV below the conduction-band bottom. No negative state was found to be stable in the gap.", "Counting from the valence-band top, the study from r²SCAN's energies, in the same gap, has (+2/+1) at 0.75 eV; (+1/0) at 1.08 eV.", "At a charge of +2, its nearest P (at first 2.04 Å away) moves about 0.45 Å outwards. At a charge of +1, with one unpaired electron and 76% of the atoms' spin on one P and two S, its nearest P (at first 2.04 Å away) moves by under 0.05 Å on average. At a charge of 0, its nearest P (at first 2.04 Å away) moves about 0.35 Å inwards.", "No run was made at a negative charge, since the search stops where PBEsol shows no level of the defect's own for more electrons, so such a state isn't ruled out.", "The study in r²SCAN has these doubts, which the hybrid hasn't tested. A separate search, for the crystal's doping limits, found this defect lower, with a formation energy at the valence-band top of 3.94 eV at a charge of −1 and 6.71 eV at −2, though perhaps on another site. So a stable charge or a level may be missing or wrong here.", "HSE06 often makes so wide a gap too narrow, by a few tenths of an eV or, in the widest, by over 2 eV, so levels may lie further from one edge or both than is given, and one just inside the true gap may be missed.", "The remaining notes are on the crystal's structure and ground state.", "Only estimates put some other structures of this formula higher, so one may still be lower. They rest on stored DFT results in our DFT code's r²SCAN+rVV10, shifted by a fit to the scale of our DFT code's r²SCAN. Only the shift depends on structures that a learned potential relaxed."]}, "run_times": {"this_property": ["Our DFT code, r²SCAN single point (48 atoms, 16 k-points): 24 s on 4 vCPUs (Intel Xeon).", "Our DFT code, HSE06 single point with band energies (48 atoms, 2×2×2 k-mesh, bands at 2 k-points): 3.5 min on 32 vCPUs (Intel Xeon).", "Our DFT code, r²SCAN single point with band energies (48 atoms, 16 k-points, bands at 4 k-points): 15 s on 16 vCPUs (Intel Xeon).", "Our DFT code, r²SCAN DFPT Γ-point phonons, permittivity and Born charges with their ground state (48 atoms, 16 k-points, further k-points of its own for the field's response): 2.5 min on 16 vCPUs (AMD EPYC).", "pydefect, finite-size charge corrections, 9 runs: 2 to 3 s each on 4 vCPUs, summing to 23 s.", "Its runs, timed or not, include those on the perfect crystal, and the semilocal search for the defect's structures."]}}